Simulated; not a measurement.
{"formula": "MgNi2O3(O2)", "space_group": "Cmcm", "property": "surface energy and work function", "of": {"face": "(0 0 1)", "termination": "O, with Ni at 0.21 Å beneath it as cut"}, "method": {"name": "r²SCAN on a slab", "program": "dft", "known_error": "In our r²SCAN tests on four faces of Fe and Ni, work functions were 0.25 to 1.0 eV too low, and Fe's mean surface energy matched measurement; other magnets' are untested."}, "notes": ["The slab was started in the crystal's magnetic order, and no other was tried at the face.", "The surface stress is rough: in our test on one face of a metal, it went from 0.8 to 1.9 N/m with the mesh and the thickness.", "The moments are sizes, for each element's outermost atoms, however deep those lie. Each is within a sphere whose radius is about 0.4 of its atom's shortest bond, so a change in that bond at the face changes the value by that alone.", "The cut breaks 10.1 Ni–O (1.90 Å) bonds per nm², for the two new faces together.", "The slab's atoms weren't shaken in DFT, so any distortion that orders the orbitals at the face may have been missed. In our tests with a U on six faces whose ions have a choice of orbitals, shaking lowered two surface energies, by 12 and 23%.", "The slab is bare and stoichiometric. A learned potential (PET-OMat) chose its cut and starting positions, from which r²SCAN relaxed it. A reconstruction may have been missed, and no other thickness was tried.", "The remaining notes are on the crystal's structure and ground state.", "r²SCAN can give a metal moments that are too large, or that the real one lacks, and can choose the wrong order."], "caution": "Some of these results are doubtful; see the notes after them.", "structure": {"cell": {"a": 3.752, "b": 10.539, "c": 10.321}, "sites": [["Mg", "4c", 0, 0.0931, 0.25], ["Ni", "8f", 0, 0.2575, 0.598], ["O", "4c", 0, 0.6457, 0.25], ["O", "8f", 0, 0.0941, 0.6831], ["O", "8f", 0, 0.2047, 0.0779]], "relaxed_in": "r²SCAN", "starting_structure": "a calculated one from the Alexandria database", "slab": {"atoms": 32, "thickness_A": 10.3, "surface_cell": {"a": 3.75, "b": 10.54, "gamma": 90.0}}}, "values": {"surface_energy_J_per_m2": 1.01, "work_function_eV": 5.55, "tensile_surface_stress_averaged_over_directions_N_per_m": 1.6, "outer_atoms_move_out_from_slab_middle_A": {"O": -0.04}, "moment_within_spheres_of_topmost_atoms_μB": {"Ni": 1.68, "O": 0.34}, "their_moment_within_spheres_in_the_crystal_μB": {"Ni": 1.16, "O": 0.03}}, "ground_state": {"method": "r²SCAN", "program": "dft", "energy_above_hull_meV_per_atom": 232, "magnetic_order": "antiferromagnetic", "kind_of_order_is_decided_in_this_method": false}, "notes_on_the_results": {"notes": ["In r²SCAN+U (U = 2.4 eV on Ni) the crystal is a metal. Here it's relaxed and cut without the U, which our slabs keep only for closed shells, or for magnets with a clear gap. The slab's d or f electrons may still have settled in other orbitals than the crystal's, which isn't checked directly.", "The remaining notes are on the crystal's structure and ground state.", "Another structure of this formula, one from the Materials Project in space group P2_1/m, lies 48 meV per atom below the crystal.", "The magnetic order is undecided, since the lowest states are too close to rank with confidence.", "The crystal's O₂ or O₃ groups have unpaired electrons, which r²SCAN spreads into a band. The superoxides of K, Rb and Cs are really insulators (Kováčik et al., 2012, arXiv:1206.1423), and this crystal may well be one too."]}, "run_times": {"this_property": ["The learned potential PET-OMat, first guess at the structure, which DFT may not use (32 atoms): 12 s on 4 vCPUs (Intel Xeon).", "The learned potential PET-OMat, screening and relaxations of candidate slabs, 4 runs: from 1.9 min (at most 96 atoms, 1 face) to 6.1 min (at most 147 atoms, 5 faces) on 16 vCPUs (AMD EPYC), summing to 16 min.", "r²SCAN relaxation in a fixed cell, 4 runs (spin-polarised, cell with vacuum): from 43 s (32 atoms, 40 k-points, 5 steps) to 15 min (96 atoms, 20 k-points, 11 steps) on 16 vCPUs (AMD EPYC), summing to 18 min.", "r²SCAN single point, 7 runs (spin-polarised): from 44 s (32 atoms, 630 k-points) to 7.0 min (96 atoms, 45 k-points, cell with vacuum) on 16 vCPUs, summing to 14 min.", "Together these used 13 vCPU-hours.", "These runs were for 4 cuts of its faces together."]}}